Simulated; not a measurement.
{"formula": "Zr3NbTe8", "space_group": "R-3m", "property": "relaxed structure and formation energy", "method": {"name": "r²SCAN+rVV10", "program": "dft", "known_error": "On layered crystals in our tests, it missed measured formation enthalpies by 0.08 eV per atom and volumes by 1.9% on average. Its competing phases and elements may have used any of our builds. Put on one zero, their energies agreed within 0.13 meV per atom in nine of ten, but about one magnetic run in fifty ended in another state."}, "notes": ["A learned potential took the relaxation's first steps, and DFT finished it. No distortion of lower symmetry was looked for, except any that an order of spins or orbitals brings, so the crystal may be unstable against one.", "The values with spin–orbit coupling rest on a further run, with no atom moved. All the others leave it out.", "The hull is built from a list of measured and predicted phases of these elements, in the same method. Most of those were relaxed by a learned potential and then loosely by DFT, which in a few left the potential's cell as it was.", "In our tests the cohesive energies of 22 transition metals missed by 0.4 eV per atom on average, and a compound carries its elements' errors in proportion.", "The states at the Fermi level are averaged over about 0.1 eV.", "A label such as Te1 counts that element's sites, in the structure's order.", "The formation energy is relative to ω-Zr (lower in r²SCAN+rVV10 than its usual form), bcc Nb and trigonal Te."], "values": {"formation_energy_eV_per_atom": -0.885, "energy_above_hull_meV_per_atom": 44, "cohesive_energy_eV_per_atom": 4.61, "band_gap_eV": 0.0, "states_at_fermi_level_per_eV_per_atom": 0.37, "unenhanced_sommerfeld_coefficient_mJ_per_K2_per_mol_of_atoms": 0.88, "density_g_per_cm3": 6.26, "volume_Å3_per_atom": 30.68, "magnetic_order": "none", "formation_energy_with_spin_orbit_eV_per_atom": -0.88, "band_gap_with_spin_orbit_eV": 0.0, "states_at_fermi_level_with_spin_orbit_per_eV_per_atom": 0.41, "dimensions_of_bonding": 2, "is_polar": false, "nearest_neighbours_Å": {"Nb–Te": 2.84, "Zr–Te": 2.89}, "neighbours": {"Zr": "6 Te at 2.89 Å [ZrTe₆ octahedron, angles 85 to 95°]", "Nb": "6 Te at 2.84 Å [NbTe₆ octahedron, angles 84 to 96°]", "Te1": "3 Zr at 2.89 Å", "Te2": "1 Nb at 2.84 Å and 2 Zr at 2.89 Å"}, "shortest_distances_of_other_pairs_Å": {"Zr–Zr": 3.89, "Zr–Nb": 3.89}, "lowest_mixture_of_other_formulas": [{"formula": "ZrTe2", "space_group": "P-3m1", "share_of_atoms": 0.75, "formation_energy_eV_per_atom": -1.057, "structure_is_from": "the Materials Project"}, {"formula": "NbTe2", "space_group": "C2/m", "share_of_atoms": 0.25, "formation_energy_eV_per_atom": -0.547, "structure_is_from": "the Materials Project"}], "energy_above_that_mixture_meV_per_atom": 44}, "structure": {"cell": {"a": 7.784, "c": 21.048}, "sites": [["Zr", "9d", 0.5, 0, 0.5], ["Nb", "3b", 0, 0, 0.5], ["Te", "6c", 0, 0, 0.2533], ["Te", "18h", 0.1631, 0.8369, 0.5851]], "relaxed_in": "r²SCAN+rVV10", "before_relaxation": {"source": "a calculated one from the Alexandria database", "space_group": "C2/m", "cell": {"a": 13.445, "b": 7.762, "c": 8.673, "beta": 121.68}, "sites": [["Zr", "2a", 0, 0, 0], ["Zr", "4e", 0.25, 0.25, 0], ["Nb", "2b", 0, 0.5, 0], ["Te", "4i", 0.2518, 0, 0.2516], ["Te", "4i", 0.2535, 0, 0.7534], ["Te", "8j", 0.0019, 0.2551, 0.2467]]}}, "notes_on_the_results": {"notes": ["The crystal's relaxation began in space group C2/m with 12 atoms in the primitive cell, and ended within 0.03 Å of the higher symmetry of space group R-3m.", "Through its 6 Te, Zr shares edges with 4 Zr and 2 Nb. Through its 6 Te, Nb shares edges with 6 Zr.", "The strongest bonds, judged by their lengths, form layers, and the shortest contact between those is Te–Te at 4.05 Å.", "No other structure of this formula was found to lie lower.", "No lower state came from starting with parallel or opposed spins. The first, coarse run had moments, which died in the relaxation."]}, "run_times": {"relaxation_and_ground_state": ["The learned potential PET-MAD, first guess at the structure, which DFT may not use (12 atoms): 16 s on 4 vCPUs (AMD EPYC).", "r²SCAN+rVV10 single point (12 atoms, 3×3×3 k-mesh, spin-polarised): 18 s on 4 vCPUs (AMD EPYC).", "r²SCAN+rVV10 single point, 9 runs (light settings): from 8 s (12 atoms, 100 k-points) to 35 s (24 atoms, 54 k-points, spin-polarised) on 16 vCPUs (AMD EPYC), summing to 2.6 min.", "r²SCAN+rVV10 relaxation, 3 runs (12 atoms): from 28 s (280 k-points, 5 steps) to 58 s (5×5×5 k-mesh, spin-polarised, 7 steps) on 16 vCPUs (AMD EPYC), summing to 2.3 min.", "r²SCAN+rVV10 single point with band energies (12 atoms, 5×5×5 k-mesh, bands at 198 k-points): 20 s on 16 vCPUs (AMD EPYC).", "r²SCAN+rVV10 single point with density of states (12 atoms, 60 k-points, 480-point k-mesh for the density of states): 17 s on 16 vCPUs (AMD EPYC).", "r²SCAN+rVV10+SOC single point with density of states (12 atoms, 60 k-points, 480-point k-mesh for the density of states): 66 s on 16 vCPUs (AMD EPYC).", "Together these used 1.8 vCPU-hours."]}}